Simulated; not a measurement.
{"step": "Co(CH3NC(CH2)NCH3)(Me-amd)* → Co(Me-amd)* + CH3NC(CH2)NCH3*", "abbreviations": {"Me-amd": "N,N'-dimethylacetamidinate, C4H9N2"}, "face": "CoSi₂(111)", "about": "Part of a network of reactions for the thermal atomic layer deposition of CoSi2 on itself. The slab was cut from the crystal at rev-vdW-DF2's lattice (a = 5.349 Å), and is 10.7 Å thick, with its lowest 50% of atoms held and Si outermost. In rev-vdW-DF2 it had the lowest surface energy of 18 endings of 9 low-index faces that aren't polar, each in its smallest cell, at chemical potentials midway between those of the film's equilibria with its two neighbouring solids. In rev-vdW-DF2's tests of this slab with Cl, CO and an adatom, a finer k-mesh than the energies' moved an energy of adsorption by up to 0.02 eV (1.6%), a wider cell (where the site was the same) by 0.01 eV (1.2%), and more held layers by 0.09 eV (7.5%), where the percentages are of those energies' mean size.", "method": "Plane-wave PAW DFT in our DFT code. rev-vdW-DF2 made the structures and vibrations, from starts that learned potentials proposed, and r²SCAN+rVV10, optB88-vdW and RPBE are single points on those structures. optB88-vdW is close kin to rev-vdW-DF2, so their agreement shows little, and RPBE has no dispersion, so it binds large fragments too weakly. A star marks what is adsorbed. Each fragment is alone in its cell on a clean face, where a film that grows is crowded and rough. Energies are electronic, with no zero-point energy unless they say so. The slab is Co48Si96, with its lowest 72 atoms held, in a cell of 1.49 nm² by 30 Å, with a dipole correction. Its k-mesh is 2×2 shifted for structures and 3×3 shifted for energies, which are extrapolated from a Gaussian smearing of 0.2 eV. Each energy had a search for lower electronic states. rev-vdW-DF2's also tested for a magnet, and the other methods have spin only where it found one. Wavenumbers are with the slab held still, so by the reduced mass the stretch of a bond to one of its atoms is too low, by up to about half where that atom is much the lighter. Reactants and products are each at their lowest found, and apart, from runs that aren't among those timed here. Atoms count as bonded within 1.22 times the sum of their covalent radii plus 0.1 Å, and hollows of different stacking aren't told apart.", "search": "The learned potential PET-MAD began 32 scans, and refined the lowest, which it also tried at 24 other places. Another learned potential climbed from 32 copies of the lowest tops. DFT tried 1 of the lowest paths, and a lower one may exist. Moves between sites and conformers are taken to be faster than the step. One calculator jumped between all these structures, which is the likely cause of any warning on its trajectory's energy.", "known_errors": ["Against 15 barriers of small molecules on Ru, Rh, Ir and NiAl, derived from measurements (three are those of functionals that match molecular beams, one of them RPBE), the mean absolute error was 0.41 eV (46% of the mean size) in rev-vdW-DF2, 0.50 (55%) in r²SCAN+rVV10, 0.35 (39%) in optB88-vdW and 0.16 (18%) in RPBE. On average rev-vdW-DF2 put the 7 from the gas 0.56 eV (77%) too low, the 5 splittings on the surface 0.29 eV (31%) too low and the 3 recombinations 0.28 eV (22%) too high. In rev-vdW-DF2, 29 differences between them of over 0.2 eV (0.87 on average) were 58% off, and 86% had the right sign. So rev-vdW-DF2 missed our pass mark (0.2 eV and 25%, with differences under 50% off and 85% right in sign). RPBE met it. Trends between faces are barely tested. No measured case had a halogen, a precursor or a large ligand, or was on Mo or a silicide.", "In all 26 whole reactions that were checked against tabulated enthalpies (of metal halides, carbonyls and RuO₄), all four methods put the way from the gaseous precursor to the film too far uphill, by a mean 1.6 to 1.9 eV a molecule (47% to 57% of the mean size). Their spread doesn't show this error, and how it's shared among the steps is unknown.", "A random 162 steps were searched again on PET-MAD alone, about three times as hard and from another seed. In rev-vdW-DF2 its top was over 0.1 eV lower (about 14% of a typical barrier) in 24, and that much higher in 11. Only 10 of the lower ones were converged saddles that lead to the products, and those were at most 0.5 eV lower.", "As a test of the program alone, VASP made r²SCAN+rVV10 single points on the same structures for 1099 steps of smaller fragments without spin. Its barriers differed from our DFT code's by a mean 0.004 eV (0.6% of their mean size), and by at most 0.03."], "outcome": "The top is a saddle that was converged on DFT's forces, with a negative curvature along its mode. DFT relaxations from its two sides gave the structures before and after it. Those could stop at 0.05 eV/Å, so either may be a shelf and no true minimum.", "top_above_the_reactants_eV": {"rev-vdW-DF2": 1.02, "r²SCAN+rVV10": 1.02, "optB88-vdW": 1.05, "RPBE": 0.94, "range": "0.11 eV, 11% of their mean size (0.03 eV without RPBE)"}, "reaction_energy_eV": {"rev-vdW-DF2": -0.54, "r²SCAN+rVV10": -0.54, "optB88-vdW": -0.52, "RPBE": -0.92, "range": "0.40 eV, 63% of their mean size (0.02 eV without RPBE)", "signs": "agree"}, "rates": {"about": "By transition-state theory, at kT/h over the highest in free energy of the top and the two sides, with no tunnelling, diffusion or count of equivalent paths. Where two fragments meet, a constant is per site, and is to be multiplied by both coverages. The adsorbate's atoms vibrate harmonically on a rigid slab, with imaginary modes and those under 50 cm⁻¹ raised to that, which understates the entropy of what is loosely bound.", "°C": [200, 300, 400], "forward": {"rev-vdW-DF2_zero_point_change_to_the_top_eV": -0.09, "rev-vdW-DF2_prefactor_over_the_top_at_300_°C_per_s": "2.2e+14", "log10_rate_constant_per_s": {"rev-vdW-DF2": [4.3, 6.1, 7.4], "r²SCAN+rVV10": [4.3, 6.1, 7.4], "optB88-vdW": [4.0, 5.9, 7.2], "RPBE": [5.2, 6.9, 8.0], "range": [1.2, 1.0, 0.8], "range_without_RPBE": [0.3, 0.2, 0.2]}}, "backward": {"rev-vdW-DF2_zero_point_change_to_the_top_eV": -0.07, "rev-vdW-DF2_prefactor_over_the_top_at_300_°C_per_s": "2.8e+13", "log10_rate_constant_per_s": {"rev-vdW-DF2": [-2.6, 0.3, 2.3], "r²SCAN+rVV10": [-2.5, 0.3, 2.3], "optB88-vdW": [-2.6, 0.2, 2.2], "RPBE": [-5.7, -2.3, 0.1], "range": [3.2, 2.6, 2.2], "range_without_RPBE": [0.1, 0.1, 0.1]}}}, "in_rev-vdW-DF2": {"apart": {"Co(CH3NC(CH2)NCH3)(Me-amd)*": "Co to 3 Co and 4 Si; N to 1 Si (×2); N to 1 Co and 1 Si", "Co(Me-amd)*": "Co to 3 Co and 4 Si; N to 1 Si", "CH3NC(CH2)NCH3*": "N to 1 Si; N to 1 Co and 1 Si"}, "along_the_path": {"before": {"eV_against_the_top_on_the_structures_mesh": -0.89, "parting_Co1–N6_Å": 2.21, "bonded": "Co to 3 Co and 4 Si; N to 1 Si (×2); N to 1 Co and 1 Si"}, "top": {"eV_against_the_top_on_the_structures_mesh": 0.0, "parting_Co1–N6_Å": 2.73, "bonded": "Co to 3 Co and 4 Si; N to 1 Si; N to 1 Co and 1 Si"}, "after": {"eV_against_the_top_on_the_structures_mesh": -0.08, "parting_Co1–N6_Å": 3.26, "bonded": "Co to 3 Co and 4 Si; N to 1 Si; N to 1 Co and 1 Si"}}, "at_the_top": {"bonds_to_the_slab_Å": {"Co1–Si(s)": [2.29, 2.48, 2.5, 2.54], "Co1–Co(s)": [2.64, 2.66, 2.72], "N6–Si(s)": [1.81], "N11–Si(s)": [1.83], "N11–Co(s)": [2.12]}, "own_bonds_Å": {"C2–C5": 1.35, "C5–N6": 1.39, "N6–C7": 1.46, "C5–N11": 1.45, "N11–C12": 1.49, "Co1–N20": 2.03, "C16–N20": 1.45, "N20–C21": 1.33, "C21–C22": 1.5, "Co1–N26": 2.0, "C21–N26": 1.34, "N26–C27": 1.45}, "bader_charge_e": -1.33, "bader_charges_e": {"Co1": 0.34, "C2": -0.05, "C5": 0.65, "N6": -1.36, "C7": 0.33, "N11": -1.32, "C12": 0.28, "C16": 0.34, "N20": -1.12, "C21": 1.03, "C22": 0.01, "N26": -1.13, "C27": 0.34}, "work_function_eV": {"clean": 5.15, "with_it": 3.87}, "d_band_centre_of_the_bonded_atoms_when_clean_eV": -1.25, "largest_move_of_a_slab_atom_Å": 0.2, "wavenumbers_cm-1": "75i 34 53 70 74 87 99 111 128 139 144 150 154 181 189 202 228 231 251 263 269 275 292 316 345 359 380 388 530 536 555 560 623 667 694 780 788 857 918 927 1000 1003 1038 1065 1071 1075 1089 1105 1107 1127 1154 1164 1171 1234 1342 1363 1368 1388 1395 1399 1411 1414 1420 1423 1429 1432 1436 1441 1444 1446 1485 1508 1574 2880 2889 2902 2927 2937 2938 2940 2969 2983 2988 3001 3016 3021 3023 3054 3080 3168", "structure_Å": "Co1 0.00 0.00 0.97; C2 -4.01 2.02 2.79; H3 -4.99 1.56 2.89; H4 -3.81 2.93 3.34; C5 -3.07 1.43 2.03; N6 -1.77 1.89 1.84; C7 -1.26 2.89 2.77; H8 -1.84 3.83 2.71; H9 -0.22 3.11 2.51; H10 -1.31 2.50 3.80; N11 -3.35 0.19 1.32; C12 -3.30 -0.94 2.29; H13 -2.34 -0.92 2.82; H14 -3.42 -1.89 1.76; H15 -4.12 -0.83 3.02; C16 -0.22 -2.64 2.92; H17 -1.10 -3.02 2.38; H18 -0.41 -2.76 4.00; H19 0.63 -3.28 2.64; N20 -0.01 -1.24 2.58; C21 0.97 -0.54 3.14; C22 1.80 -1.00 4.30; H23 2.14 -0.15 4.91; H24 2.70 -1.52 3.92; H25 1.25 -1.70 4.94; N26 1.17 0.60 2.48; C27 2.19 1.55 2.88; H28 1.97 1.96 3.88; H29 3.21 1.12 2.89; H30 2.20 2.39 2.17; Si(s) -0.19 0.04 -1.51; Co(s) -2.29 0.04 -0.50; Co(s) 0.93 -1.82 -0.72; Co(s) 0.86 1.89 -0.66; Si(s) -1.21 -1.90 -0.06; Si(s) 2.07 0.03 -0.01; Si(s) -1.27 2.02 0.10; Si(s) -4.62 0.09 0.01"}}, "notes": ["Whatever has over nine atoms other than H is in a wider cell than the rest. Each energy is taken against its own cell's clean slab."], "run_times": ["a search for a fragment's poses with the learned potential PET-MAD (174 atoms): 799 s on 16 vCPUs (AMD EPYC).", "a search for a step's saddles with the learned potential PET-MAD (174 atoms): 4,274 s on 16 vCPUs (AMD EPYC).", "rev-vdW-DF2 search for a saddle and its ends in our DFT code, with the learned potential PET-MAD choosing the steps, 2 runs (174 atoms): 874 to 3,718 s each on 16 vCPUs (AMD EPYC).", "rev-vdW-DF2 relaxation of a slab in our DFT code (144 atoms): 66 s on 16 vCPUs (AMD EPYC).", "rev-vdW-DF2 single point on a slab in our DFT code, with a search for lower electronic states, 2 runs (144 atoms): 41 to 635 s each on 16 vCPUs (AMD EPYC).", "r²SCAN+rVV10 single point on a slab in our DFT code, with a search for lower electronic states, 2 runs (144 to 174 atoms): 256 to 459 s each on 16 vCPUs (AMD EPYC).", "optB88-vdW single point on a slab in our DFT code, with a search for lower electronic states, 2 runs (144 to 174 atoms): 76 to 108 s each on 16 vCPUs (AMD EPYC).", "RPBE single point on a slab in our DFT code, with a search for lower electronic states, 2 runs (144 to 174 atoms): 65 to 88 s each on 16 vCPUs (AMD EPYC).", "searches for saddles and their ends with a learned potential, and not DFT (174 atoms): 43 s on one shared H100.", "a run of our DFT code that needed more memory (174 atoms): 1,377 s on 16 vCPUs (AMD EPYC).", "rev-vdW-DF2 single point on a slab in our DFT code, with a search for lower electronic states (174 atoms): 483 s on 32 vCPUs (AMD EPYC).", "rev-vdW-DF2 force constants of an adsorbate by finite differences in our DFT code, 5 runs (174 atoms): 941 to 1,633 s each on 16 vCPUs (AMD EPYC)."]}